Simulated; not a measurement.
{"reaction": "[Zn(H₂O)₆]²⁺ + C₂H₆O₇P₂²⁻ ⇌ [Zn(C₂H₆O₇P₂)(H₂O)₄] + 2 H₂O", "what": "Binding of C₂H₆O₇P₂²⁻, to give Zn(II) with 1 × 1-hydroxyethane-1,1-diphosphonate, at a net charge of 0", "ligand": {"name": "1-hydroxyethane-1,1-diphosphonate", "as_a_neutral_molecule": "C₂H₈O₇P₂", "SMILES_without_its_movable_protons,_and_with_its_donors_numbered": "[O-:1]P([O-:2])(=[O:3])C(C)([O-:7])P([O-:4])([O-:5])=[O:6]"}, "about": "An equilibrium in water at 25 °C and infinite dilution, of the sort that decides what wet etches, cleans and polishes dissolve and keep in solution. A complex here has one central atom, and is given in its lowest form found, with whatever number of bound waters that has. Ions and ligands are crossed to fill series, so many of these species would really precipitate, polymerise or react further, or form too slowly to be seen, and none of that is considered.", "series": ["Binding of C₂H₆O₇P₂²⁻, to give M(II) with 1 × 1-hydroxyethane-1,1-diphosphonate, at a net charge of 0", "Binding of L, with a charge of −2, to give Zn(II) with 1 × L, at a net charge of 0", "Binding of C₂H₆O₇P₂²⁻, to give Zn(II) with n × 1-hydroxyethane-1,1-diphosphonate, at a net charge of +2 − 2n"], "method": {"solvent": "There are two models of the water, both inside a continuum. The fuller one gives each solute 12 explicit outer waters, beyond any that are bound to its centre. The other has no outer waters. The continuum has no hydrogen bonds, and hydrates small or highly charged ions too weakly, so without outer waters a reaction that neutralises charge is often too favourable by many powers of ten.", "structures": "The learned potential OrbMol-v2, with a cheap continuum and corrections from DFT, searched the number of bound waters, the donors, the protons' places, the shape and the conformation. The lowest forms were then relaxed in B3LYP-D4 by PySCF, in C-PCM water with SMD's radii, with def2-SVP on H to F, def2-TZVP on heavier atoms (less the main groups' f functions), and diffuse functions on N, chalcogens and halogens. They were ranked by their free energy in ωB97M-V, the main method, less 8 kJ/mol for each bound water, which is our estimate of its gain from outer waters. The lowest was given outer waters, as were any close second and any likely form with one or two more bound waters, which may last only among outer ones. The lowest of those was then taken, by that method and the potential's vibrations, or by DFT's own where those were in doubt. It's used in every method. The model with no outer waters uses the form from which that cluster was begun, which needn't be its own lowest. Except under its clusters, a species is described below as it is with no outer waters.", "outer_waters": "The learned potential searched about 250 arrangements of the outer waters on that form, and B3LYP-D4 relaxed the whole of the likeliest cluster in which the solute keeps its protons and ligands. Its vibrations are from one-sided differences of DFT's forces, less the potential's estimate of their anharmonic error. A solute X has the chemical potential of X(H₂O)₁₂, less that of (H₂O)₁₂ at a twelfth of the liquid's concentration. One minimum so stands for the liquid's many arrangements. Bound waters may come off as it relaxes, which leaves more than 12 outer ones, and those further ones are subtracted at water's own chemical potential. The solute's conformation isn't searched again among the waters, so it may keep an inner hydrogen bond that they would really open. A free ligand, or an ion with only water's ligands, usually has the mean of two or three independent searches. Any CCSD(T) value with outer waters is ωB97M-V's, plus what CCSD(T) changes in the reaction without them, in which each proton is for this counted as H₃O⁺ less H₂O. There is none if a species has another form among the waters.", "free_energies": "All methods share the terms for nuclear motion: a rigid rotor with B3LYP-D4's unscaled harmonic vibrations, from differences of its forces, with Grimme's free-rotor entropy for modes under about 100 cm⁻¹. Small imaginary wavenumbers, which waters' nearly free turns often give, count as real. The terms include the spin's multiplicity and the symmetry number, which for a complex and its clusters is that of its donors on the nearest ideal polyhedron, halved if it's chiral and its ligand isn't. A linear complex has the whole molecule's, if that is larger. Other forms, conformers and orbital degeneracy aren't counted. Solutes are at 1 mol/L, and water is the pure liquid.", "open_forms": "Where one of the free ligand's lowest forms was closed by a hydrogen bond from an acidic OH, its open conformers were searched too, and the lowest was also given outer waters, unless it lay far higher.", "further_searches": "DFT also relaxed a form of [Zn(C₂H₆O₇P₂)(H₂O)₄] that was taken from a like ion or from a second search, and compared it with outer waters.", "energies": "Final energies are single points by PySCF, in the def2-TZVPD basis with density fitting, in SMD's continuum of water at 25 °C, with SMD18's radii for Br and I and at least 2 Å for each metal. Elements past Kr have def2's scalar-relativistic core potentials, and there is no other relativity, no spin–orbit coupling and no counterpoise correction. The second continuum is C-PCM, with 1.2 times the van der Waals radii (1.32 Å for H, and at least 2.4 Å for metals) and no surface tensions. The values in a vacuum are on the same structures. There most ions with two or more negative charges don't bind their last electrons, which only the basis holds in.", "water": "With outer waters, a water molecule's chemical potential is the step from (H₂O)₁₂ to (H₂O)₁₃, by the means of about 16 searches of each. Without them, it's that of one molecule in the continuum, at 55.34 mol/L.", "properties": "Charges, spins and Wiberg's bond orders are of ωB97M-V's orbitals in SMD, in intrinsic atomic orbitals that are built on the free atoms' Hartree–Fock orbitals. The frontier levels are that calculation's too, where the lowest empty one is often a diffuse state, and the dipole is about the centre of mass.", "tests": "Of 464 species that were searched again with twice the starts, 13 came out over 14 kJ/mol lower with outer waters, which is 2.5 powers of ten in a constant, and 13 as much higher. The largest fall was 25 kJ/mol. Of 925 searches of outer waters on ions that had several, 1 ended over 25 kJ/mol above their middle one, or the lower of two. Such a stray is left out, but wouldn't be noticed in a complex with a ligand, which nearly always has only one. In 189 reactions with no outer waters, ωB97M-V/def2-QZVPPD was 2.9 kJ/mol from the main method on average (4.2% of their free energies' mean size). In 189 reactions with no outer waters, ωB97M-V by Psi4 was 0.9 kJ/mol from the main method on average (1.3% of their free energies' mean size).", "runs": "The runs below include those on rival forms, whose warnings needn't apply to the forms that are used."}, "results": [{"model": "with 12 outer waters", "equation": "[Zn(H₂O)₆]²⁺ + C₂H₆O₇P₂²⁻ ⇌ [Zn(C₂H₆O₇P₂)(H₂O)₄] + 2 H₂O", "known_error": "Against 553 binding constants that were measured, or follow from measured constants, ωB97M-V's values with 12 outer waters were 2.5 powers of ten off on average (50% of their mean size), with a mean error of +1.8. The other methods' average misses were: PBE0-D3(BJ) 3.3, r²SCAN-D4 2.9, CCSD(T) 2.5 (on 131). Between like-charged cases that differ only in the ion or the ligand, the 2741 changes were off by 67% of their measured mean size, and 92% of the 1754 of a power of ten or more had the right sign. Within one oxidation state, the 2708 changes were off by 67% of their measured mean size, and 92% of the 1736 of a power of ten or more had the right sign. The check of ωB97M-V, whose marks were 2 powers of ten, 50% and 85%, was missed. For the 172 with a ligand that we class, like this one, as binding by two donors, the mean error was +2.3, with a standard deviation of 1.8. For the 77 with this case's charges, the mean error was +2.1, with a standard deviation of 2.1. For the 45 with this ion, the mean error was +2.7, with a standard deviation of 2.1. For the 5 with this ligand, the mean error was +2.5, with a standard deviation of 1.8.", "scatter": "Independent searches of one solute's outer waters scatter by about 6 kJ/mol, which here is a standard deviation of about 1.3 in the value.", "log₁₀ K of binding": {"ωB97M-V": 6.0, "PBE0-D3(BJ)": 7.3, "r²SCAN-D4": 6.2}, "agreement": "The 3 methods agree in sign, and span 1.3, or 22% of ωB97M-V's value. They share the structures and the model of the water, whose errors aren't in that spread."}, {"model": "with no outer waters", "equation": "[Zn(H₂O)₆]²⁺ + C₂H₆O₇P₂²⁻ ⇌ [Zn(C₂H₆O₇P₂)(H₂O)₄] + 2 H₂O", "known_error": "Against 553 binding constants that were measured, or follow from measured constants, ωB97M-V's values with no outer waters were 9.3 powers of ten off on average (185% of their mean size), with a mean error of +9.3. The other methods' average misses were: PBE0-D3(BJ) 10.0, r²SCAN-D4 10.1, LC-ωPBE-D3(BJ) 10.4, CCSD(T) 9.1 (on 188). Between like-charged cases that differ only in the ion or the ligand, the 2741 changes were off by 121% of their measured mean size, and 93% of the 1754 of a power of ten or more had the right sign. Within one oxidation state, the 2708 changes were off by 120% of their measured mean size, and 93% of the 1736 of a power of ten or more had the right sign. The check of ωB97M-V, whose marks were 2 powers of ten, 50% and 85%, was missed. For the 172 with a ligand that we class, like this one, as binding by two donors, the mean error was +9.8, with a standard deviation of 4.6. For the 77 with this case's charges, the mean error was +10.2, with a standard deviation of 3.4. For the 45 with this ion, the mean error was +8.0, with a standard deviation of 5.3. For the 5 with this ligand, the mean error was +17.5, with a standard deviation of 4.3.", "log₁₀ K of binding": {"ωB97M-V": 14.2, "PBE0-D3(BJ)": 15.2, "r²SCAN-D4": 14.7, "LC-ωPBE-D3(BJ)": 15.1}, "agreement": "The 4 methods agree in sign, and span 1.0, or 7% of ωB97M-V's value. They share the structures and the model of the water, whose errors aren't in that spread.", "in_another_continuum": {"ωB97M-V in C-PCM": 22.0}}], "free_energy's_parts_kJ_per_mol": {"ωB97M-V energy in a vacuum": -1615.5, "ωB97M-V SMD solvation": 1529.3, "B3LYP-D4 nuclear motion, with spin and symmetry": 5.0, "total with no outer waters": -81.2, "ωB97M-V change to the model with outer waters": 46.9, "total with 12 outer waters": -34.3}, "species": [{"species": "[Zn(H₂O)₆]²⁺", "spin": "singlet", "coordination_number": 6, "shape": "octahedral", "bonds_to_the_centre": [{"donor": "H₂O", "B3LYP-D4_lengths_Å": [2.12, 2.12, 2.121, 2.125, 2.128, 2.128], "ωB97M-V_bond_orders": [0.11, 0.11, 0.11, 0.11, 0.11, 0.11]}], "ωB97M-V_charges_e": {"Zn": 1.58, "H₂O, on average": 0.07}, "most_positive_proton": {"on": "O", "ωB97M-V_charge_e": 0.436, "B3LYP-D4_bond_length_Å": 0.971}, "ωB97M-V_levels_eV": {"highest filled": -12.048, "lowest empty": 0.319}, "ωB97M-V_dipole_D": 6.14, "ωB97M-V_SMD_solvation_energy_kJ_per_mol": -912.2, "B3LYP-D4_zero_point_energy_kJ_per_mol": 382.4, "B3LYP-D4_symmetric_stretch_of_the_bonds_to_the_centre_cm⁻¹": 347, "symmetry_number": 24, "searched": {"relaxations by the learned potential": 264, "constitutions ranked by DFT": 9, "forms that DFT began to relax": 6}, "other_forms": [{"form": "[Zn(H₂O)₅]²⁺", "spin": "singlet", "shape": "trigonal bipyramidal", "donors": {"H₂O": 5}, "free_energy_above_it_with_no_outer_waters_kJ_per_mol": {"ωB97M-V": 15.4, "PBE0-D3(BJ)": 12.4, "r²SCAN-D4": 18.5, "LC-ωPBE-D3(BJ)": 10.0}}], "its_clusters_with_outer_waters": [{"hydrogen_bonds_given_to_the_outer_waters": 12, "hydrogen_bonds_taken_from_them": 5, "ωB97M-V_charge_on_them_e": 0.56, "B3LYP-D4_bonds_to_the_centre_Å": {"H₂O": [2.102, 2.126, 2.15, 2.161, 2.169, 2.171]}, "ωB97M-V_chemical_potential_less_that_with_no_outer_waters_kJ_per_mol": -14.2}, {"hydrogen_bonds_given_to_the_outer_waters": 12, "hydrogen_bonds_taken_from_them": 5, "ωB97M-V_charge_on_them_e": 0.54, "B3LYP-D4_bonds_to_the_centre_Å": {"H₂O": [2.125, 2.137, 2.139, 2.141, 2.162, 2.184]}, "ωB97M-V_chemical_potential_less_that_with_no_outer_waters_kJ_per_mol": -15.3}, {"hydrogen_bonds_given_to_the_outer_waters": 11, "hydrogen_bonds_taken_from_them": 4, "ωB97M-V_charge_on_them_e": 0.56, "B3LYP-D4_bonds_to_the_centre_Å": {"H₂O": [2.119, 2.123, 2.126, 2.138, 2.162, 2.198]}, "ωB97M-V_chemical_potential_less_that_with_no_outer_waters_kJ_per_mol": -17.9}]}, {"species": "C₂H₆O₇P₂²⁻", "spin": "singlet", "the_ligands'_movable_protons_are_on": {"phosphoryl O": 2, "alcohol O": 1}, "most_positive_proton": {"on": "O", "ωB97M-V_charge_e": 0.421, "B3LYP-D4_bond_length_Å": 0.972}, "ωB97M-V_most_negative_donor's_charge_e": -1.14, "ωB97M-V_levels_eV": {"highest filled": -9.209, "lowest empty": 0.97}, "ωB97M-V_dipole_D": 12.96, "ωB97M-V_SMD_solvation_energy_kJ_per_mol": -886.7, "B3LYP-D4_zero_point_energy_kJ_per_mol": 276.3, "symmetry_number": 1, "searched": {"relaxations by the learned potential": 528, "constitutions ranked by DFT": 3, "forms that DFT began to relax": 5}, "other_forms": [{"form": "C₂H₆O₇P₂²⁻", "spin": "singlet", "the_ligands'_movable_protons_are_on": {"phosphoryl O": 2, "alcohol O": 1}, "conformation": "closed by a hydrogen bond from an acidic OH to another of its oxygens", "free_energy_above_it_with_no_outer_waters_kJ_per_mol": {"ωB97M-V": -16.5, "PBE0-D3(BJ)": -21.4, "r²SCAN-D4": -20.1, "LC-ωPBE-D3(BJ)": -18.7}}], "forms_compared_with_outer_waters": {"about": "Each is from its own search, and as DFT left it. Their free energies are by ωB97M-V and the learned potential's vibrations, and are unsure by about 10 kJ/mol. ", "forms": [{"form": "C₂H₆O₇P₂²⁻", "spin": "singlet", "the_ligands'_movable_protons_are_on": {"phosphoryl O": 2, "alcohol O": 1}, "free_energy_kJ_per_mol": 0}, {"form": "C₂H₆O₇P₂²⁻", "spin": "singlet", "the_ligands'_movable_protons_are_on": {"phosphoryl O": 2, "alcohol O": 1}, "conformation": "closed by a hydrogen bond from an acidic OH to another of its oxygens", "free_energy_kJ_per_mol": 5}]}, "its_clusters_with_outer_waters": [{"hydrogen_bonds_given_to_the_outer_waters": 3, "hydrogen_bonds_taken_from_them": 12, "ωB97M-V_charge_on_them_e": -0.51, "ωB97M-V_chemical_potential_less_that_with_no_outer_waters_kJ_per_mol": -48.8}, {"hydrogen_bonds_given_to_the_outer_waters": 3, "hydrogen_bonds_taken_from_them": 10, "ωB97M-V_charge_on_them_e": -0.44, "ωB97M-V_chemical_potential_less_that_with_no_outer_waters_kJ_per_mol": -50.6}, {"hydrogen_bonds_given_to_the_outer_waters": 2, "hydrogen_bonds_taken_from_them": 11, "ωB97M-V_charge_on_them_e": -0.51, "ωB97M-V_chemical_potential_less_that_with_no_outer_waters_kJ_per_mol": -40.6}]}, {"species": "[Zn(C₂H₆O₇P₂)(H₂O)₄]", "spin": "singlet", "coordination_number": 6, "shape": "octahedral", "opposite_each_other": ["H₂O and H₂O", "H₂O and phosphoryl O of C₂H₆O₇P₂", "H₂O and phosphoryl O of C₂H₆O₇P₂"], "bonds_to_the_centre": [{"donor": "phosphoryl O of C₂H₆O₇P₂", "B3LYP-D4_lengths_Å": [2.09, 2.107], "ωB97M-V_bond_orders": [0.12, 0.12]}, {"donor": "H₂O", "B3LYP-D4_lengths_Å": [2.138, 2.148, 2.149, 2.153], "ωB97M-V_bond_orders": [0.11, 0.11, 0.1, 0.11]}], "ωB97M-V_charges_e": {"Zn": 1.56, "C₂H₆O₇P₂": -1.67, "H₂O, on average": 0.03}, "the_ligands'_movable_protons_are_on": {"phosphoryl O": 2, "alcohol O": 1}, "most_positive_proton": {"on": "O", "ωB97M-V_charge_e": 0.434, "B3LYP-D4_bond_length_Å": 0.973}, "ωB97M-V_levels_eV": {"highest filled": -9.746, "lowest empty": 0.45}, "ωB97M-V_dipole_D": 12.86, "ωB97M-V_SMD_solvation_energy_kJ_per_mol": -208.0, "B3LYP-D4_zero_point_energy_kJ_per_mol": 541.0, "symmetry_number": 2, "searched": {"relaxations by the learned potential": 924, "constitutions ranked by DFT": 93, "forms that DFT began to relax": 20}, "other_forms": [{"form": "[Zn(C₂H₆O₇P₂)(H₂O)₄]", "spin": "singlet", "shape": "octahedral", "donors": {"phosphoryl O of C₂H₆O₇P₂": 2, "H₂O": 4}, "the_ligands'_movable_protons_are_on": {"phosphoryl O": 2, "alcohol O": 1}, "free_energy_above_it_with_no_outer_waters_kJ_per_mol": {"ωB97M-V": 12.0, "PBE0-D3(BJ)": 12.7, "r²SCAN-D4": 13.0, "LC-ωPBE-D3(BJ)": 12.6}}, {"form": "[Zn(C₂H₆O₇P₂)(H₂O)₃]", "spin": "singlet", "shape": "trigonal bipyramidal", "donors": {"phosphoryl O of C₂H₆O₇P₂": 2, "H₂O": 3}, "the_ligands'_movable_protons_are_on": {"phosphoryl O": 2, "alcohol O": 1}, "free_energy_above_it_with_no_outer_waters_kJ_per_mol": {"ωB97M-V": 9.3, "PBE0-D3(BJ)": 6.5, "r²SCAN-D4": 14.0, "LC-ωPBE-D3(BJ)": 2.1}}, {"form": "[Zn(C₂H₆O₇P₂)(H₂O)₄]", "spin": "singlet", "shape": "trigonal bipyramidal", "donors": {"phosphoryl O of C₂H₆O₇P₂": 1, "H₂O": 4}, "the_ligands'_movable_protons_are_on": {"phosphoryl O": 2, "alcohol O": 1}, "free_energy_above_it_with_no_outer_waters_kJ_per_mol": {"ωB97M-V": 21.3, "PBE0-D3(BJ)": 12.8, "r²SCAN-D4": 18.9, "LC-ωPBE-D3(BJ)": 15.5}}], "B3LYP-D4_harmonic_wavenumbers_cm⁻¹": "29 43 60 62 74 105 111 121 122 135 141 146 153 155 186 196 200 220 227 237 252 265 270 286 295 299 307 319 326 336 376 381 390 402 415 421 439 454 478 498 523 539 541 552 564 574 625 786 833 838 871 889 926 975 979 1035 1059 1082 1116 1136 1159 1163 1332 1386 1434 1448 1576 1580 1596 1600 3043 3127 3150 3250 3322 3672 3735 3747 3750 3751 3800 3803 3823 3826", "B3LYP-D4_atoms_Å": "Zn 0.000 0.000 0.000; O 1.788 -1.086 -0.257; P 1.756 -2.434 -0.942; O 3.300 -2.833 -1.118; O 1.008 -2.521 -2.246; C 0.978 -3.690 0.190; C 1.998 -4.488 0.999; O 0.210 -4.604 -0.610; P -0.211 -2.812 1.315; O -0.972 -1.784 0.492; O 0.451 -2.295 2.560; O -1.219 -3.978 1.772; H 2.637 -5.071 0.321; H 2.633 -3.821 1.597; H 1.482 -5.182 1.679; O 0.508 0.342 2.064; O 0.958 1.857 -0.448; O -0.417 -0.224 -2.095; O -1.875 1.027 0.218; H 3.457 -3.637 -1.644; H -0.020 -4.150 -1.441; H -1.621 -4.457 1.025; H 0.564 -0.585 2.423; H 1.398 0.715 2.165; H 0.788 2.572 0.187; H 0.705 2.218 -1.314; H 0.010 -1.085 -2.342; H -1.363 -0.333 -2.277; H -1.803 1.904 0.631; H -2.498 0.534 0.778", "forms_compared_with_outer_waters": {"about": "Each is from its own search, and as DFT left it. Their free energies are by ωB97M-V and B3LYP-D4's vibrations, since the learned potential's were in doubt here.", "forms": [{"form": "[Zn(C₂H₆O₇P₂)(H₂O)₄]", "spin": "singlet", "shape": "octahedral", "donors": {"phosphoryl O of C₂H₆O₇P₂": 2, "H₂O": 4}, "the_ligands'_movable_protons_are_on": {"phosphoryl O": 2, "alcohol O": 1}, "free_energy_kJ_per_mol": 0}, {"form": "[Zn(C₂H₆O₇P₂)(H₂O)₄]", "spin": "singlet", "shape": "trigonal bipyramidal", "donors": {"phosphoryl O of C₂H₆O₇P₂": 1, "H₂O": 4}, "the_ligands'_movable_protons_are_on": {"phosphoryl O": 2, "alcohol O": 1}, "free_energy_kJ_per_mol": 15}]}, "its_clusters_with_outer_waters": [{"hydrogen_bonds_given_to_the_outer_waters": 7, "hydrogen_bonds_taken_from_them": 6, "ωB97M-V_charge_on_them_e": 0.14, "B3LYP-D4_bonds_to_the_centre_Å": {"phosphoryl O of C₂H₆O₇P₂": [2.134, 2.139], "H₂O": [2.119, 2.12, 2.143, 2.159]}, "ωB97M-V_chemical_potential_less_that_with_no_outer_waters_kJ_per_mol": -33.6}], "the_first_cluster's_B3LYP-D4_atoms_Å": "Zn 0.000 0.000 0.000; O 1.656 -1.345 0.079; P 1.585 -2.778 -0.435; O 3.019 -3.434 -0.391; O 0.949 -2.906 -1.806; C 0.559 -3.795 0.726; C 1.389 -4.640 1.690; O -0.279 -4.665 -0.051; P -0.563 -2.658 1.667; O -1.162 -1.657 0.690; O 0.104 -2.072 2.879; O -1.725 -3.625 2.205; H 1.981 -5.374 1.126; H 2.071 -4.011 2.276; H 0.727 -5.180 2.383; O 0.374 0.510 2.064; O 1.295 1.541 -0.664; O -0.380 -0.574 -2.029; O -1.711 1.250 0.030; H 3.723 -2.921 -0.927; H -0.371 -4.278 -0.940; H -2.209 -4.092 1.501; H 0.252 -0.342 2.547; H 1.326 0.762 2.200; H 1.402 2.324 -0.073; H 1.039 1.869 -1.552; H 0.015 -1.477 -2.112; H -1.351 -0.651 -2.247; H -1.952 1.677 -0.827; H -1.596 1.971 0.685; O 3.937 0.057 0.052; H 3.794 0.822 -0.525; H 3.074 -0.437 0.031; O 2.736 -1.464 3.567; H 2.733 -0.502 3.432; H 1.845 -1.756 3.269; O 0.254 1.773 -3.219; H 0.681 1.821 -4.087; H 0.126 0.814 -3.019; O -3.745 -1.489 -0.117; H -4.109 -2.385 -0.170; H -2.823 -1.604 0.225; O 1.611 3.525 1.198; H 0.708 3.533 1.592; H 1.820 4.445 0.974; O -0.897 2.891 2.128; H -1.406 3.202 2.892; H -0.522 2.013 2.379; O 4.676 -1.988 -1.765; H 4.059 -1.787 -2.511; H 4.626 -1.194 -1.188; O -3.001 -0.532 -2.590; H -3.022 0.446 -2.562; H -3.369 -0.835 -1.724; O 2.655 -1.636 -3.632; H 2.348 -0.717 -3.666; H 1.994 -2.095 -3.064; O -2.339 2.218 -2.442; H -2.727 3.094 -2.585; H -1.449 2.232 -2.866; O 2.939 1.339 2.378; H 3.403 0.929 1.615; H 2.666 2.224 2.056; O 5.011 -1.875 1.996; H 4.872 -1.215 1.295; H 4.189 -1.816 2.533"}], "run_times": ["a search by a learned potential (OrbMol-v2, with a cheap continuum), with single points by B3LYP-D4 in C-PCM water in PySCF, 2 runs (3 to 22 atoms): 18 to 226 s each on 8 vCPUs (AMD EPYC).", "relaxation of the likeliest forms by B3LYP-D4 in C-PCM water, in PySCF, 3 runs (17 to 19 atoms): 205 to 412 s each on 8 vCPUs (AMD EPYC).", "a search by a learned potential (OrbMol-v2, with a cheap continuum), with single points and forces by B3LYP-D4 in C-PCM water in PySCF (19 atoms): 164 s on 8 vCPUs (AMD EPYC).", "relaxation of the likeliest forms by B3LYP-D4 in C-PCM water, in PySCF (3 atoms): 17 s on 4 vCPUs (AMD EPYC).", "vibrations by B3LYP-D4 in C-PCM water, in PySCF (3 atoms): 5 s on 4 vCPUs (AMD EPYC).", "def2-TZVPD single points in PySCF, in four functionals in SMD water, and in ωB97M-V also in C-PCM and a vacuum, 9 runs (3 to 19 atoms): 11 to 517 s each on 4 vCPUs (AMD EPYC).", "vibrations by B3LYP-D4 in C-PCM water, in PySCF, 5 runs (16 to 27 atoms): 155 to 1,352 s each on 16 vCPUs (AMD EPYC).", "a search of outer waters by a learned potential (OrbMol-v2, with a cheap continuum), 12 runs (53 to 66 atoms): 618 to 1,523 s each on 32 vCPUs (AMD EPYC, Intel Xeon).", "relaxation with outer waters by B3LYP-D4 in C-PCM water, in PySCF, 9 runs (53 to 55 atoms): 677 to 1,436 s each on 16 vCPUs (AMD EPYC, Intel Xeon).", "vibrations with outer waters by B3LYP-D4 in C-PCM water, in PySCF, 27 runs (53 to 66 atoms): 1,772 to 6,039 s each on 32 vCPUs (AMD EPYC, Intel Xeon).", "def2-TZVPD single points in PySCF, in three functionals in SMD water, 3 runs (55 atoms): 1,024 to 1,275 s each on 16 vCPUs (AMD EPYC, Intel Xeon).", "a search by a learned potential (OrbMol-v2, with a cheap continuum), with single points by B3LYP-D4 in C-PCM water in PySCF, 2 runs (17 to 33 atoms): 123 to 827 s each on 16 vCPUs (AMD EPYC).", "a search by a learned potential (OrbMol-v2, with a cheap continuum), with single points and forces by B3LYP-D4 in C-PCM water in PySCF, 3 runs (17 to 33 atoms): 117 to 1,367 s each on 16 vCPUs (AMD EPYC, Intel Xeon).", "def2-TZVPD single points in PySCF, in three functionals in SMD water, 6 runs (53 atoms): 619 to 843 s each on 32 vCPUs (AMD EPYC, Intel Xeon).", "relaxation of the likeliest forms by B3LYP-D4 in C-PCM water, in PySCF, 4 runs (30 to 33 atoms): 145 to 1,213 s each on 16 vCPUs (AMD EPYC, Intel Xeon).", "def2-TZVPD single points in PySCF, in four functionals in SMD water, and in ωB97M-V also in C-PCM and a vacuum, 10 runs (27 to 33 atoms): 696 to 1,349 s each on 8 vCPUs (AMD EPYC).", "vibrations by B3LYP-D4 in C-PCM water, in PySCF, 3 runs (30 atoms): 1,186 to 1,368 s each on 32 vCPUs (AMD EPYC, Intel Xeon).", "relaxation with outer waters by B3LYP-D4 in C-PCM water, in PySCF, 3 runs (66 atoms): 1,197 to 3,623 s each on 32 vCPUs (AMD EPYC).", "def2-TZVPD single points in PySCF, in three functionals in SMD water, 3 runs (66 atoms): 1,034 to 1,574 s each on 60 vCPUs (AMD EPYC)."]}